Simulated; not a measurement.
{"material": "amorphous Mg₀.₈Sc₀.₂O₀.₉₄N₀.₁ on InAs", "family": "amorphous insulators on silicon, germanium and other cubic channels", "design": {"channel": "InAs", "host": "Mg", "guest": "Sc", "share": 0.2, "nitrogen": 0.1}, "what": "one cell of amorphous Mg₀.₈Sc₀.₂O₀.₉₄N₀.₁", "formula": "Mg48Sc12N6O57", "method": "Quenched from the melt with the learned potential PET-MAD, which also gave the vibrations, and relaxed with its cell in r²SCAN (our DFT code). The gap with vibrations is from one snapshot, so its difference from the gap at rest is noisy. A gap is at Γ. It passes over one filled level for every 20 anions, and up to as many empty ones that are spread over fewer than ten atoms. The optical permittivity is from r²SCAN in VASP.", "check_against_measurements": {"summary": "This method failed its check, against internal photoemission from one group on 12 channels and photoemission from seven groups on silicon. Between channels, a change in the insulator's conduction edge over the channel's valence edge was 0.68 eV off (root mean square), where 0.5 was allowed and predicting no change gives 0.70. A change of insulator was 0.69 eV off for electrons, against 0.64, and 0.87 for holes, against 0.92. Without silica, both were about twice as far off as predicting no change. Against internal photoemission, the conduction edges of insulators other than silica lay 0.5 eV too low on silicon, on average, and 0.5 eV too high on germanium. Barriers for holes were 0.7 eV too high on average, and Al₂O₃'s and HfO₂'s on silicon 0.9 to 2.3 eV too high. Nine of the alloy channels weren't compared, SiGe among them. The channel's gap, which the barrier for electrons subtracts, is unchecked, as are the density, the permittivity and the bonds.", "properties": {}}, "caveats": ["By our own rule, a cell is partly crystallised if its cations' strongest Bragg peak is over half a perfect crystal's. Glassy ones have 0.15 to 0.4 of it, and some lie between.", "The hybrid's gaps of these glasses can miss those of real films by about 2 eV either way. Silica's is 9.9 eV against a measured 8.9 (Afanas'ev and Stesmans, 2000)."], "quench_ps": 14.1, "partly_crystallised": false, "density_g_cm3": 3.155, "optical_permittivity_zz": 3.437, "gap_ev": {"r2scan": 2.91, "hse06": 3.686, "dielectric_dependent_pbe0": 4.751, "dielectric_dependent_pbe0_with_vibrations": 4.764}, "cations": {"Mg": {"anions_around": 4.812, "median_bond_angstrom": 2.062}, "Sc": {"anions_around": 5.5, "median_bond_angstrom": 2.11}}, "largest_force_left_ev_angstrom": 0.047, "structure_from_learned_potential": {"lattice_angstrom": [[11.269, 0.0, 0.0], [0.0, 11.269, 0.0], [0.0, 0.0, 11.269]], "sites_fractional": [["Mg", 0.3356, 0.6136, 0.6233], ["Mg", 0.5587, 0.405, 0.6516], ["O", 0.5153, 0.3977, 0.224], ["Mg", 0.0543, 0.0437, 0.363], ["N", 0.681, 0.95, 0.1305], ["O", 0.2348, 0.3321, 0.1232], ["O", 0.6073, 0.1911, 0.0851], ["Mg", 0.743, 0.6548, 0.2455], ["Mg", 0.4731, 0.8789, 0.8984], ["O", 0.113, 0.9497, 0.7328], ["Mg", 0.0024, 0.9604, 0.5993], ["O", 0.4565, 0.1501, 0.4695], ["Mg", 0.4676, 0.2575, 0.3357], ["O", 0.8932, 0.7253, 0.1495], ["N", 0.1531, 0.7554, 0.2272], ["O", 0.3221, 0.5303, 0.3212], ["Mg", 0.7501, 0.9194, 0.6963], ["Mg", 0.0712, 0.4156, 0.6573], ["O", 0.05, 0.863, 0.9573], ["Mg", 0.7786, 0.9269, 0.3893], ["O", 0.421, 0.1019, 0.2177], ["O", 0.7439, 0.252, 0.591], ["Sc", 0.2177, 0.2566, 0.9581], ["O", 0.7945, 0.7522, 0.3797], ["Mg", 0.5577, 0.281, 0.9325], ["Mg", 0.126, 0.1426, 0.7141], ["O", 0.3548, 0.933, 0.5178], ["O", 0.6055, 0.0235, 0.6526], ["Mg", 0.0652, 0.3781, 0.1492], ["O", 0.5419, 0.7215, 0.8644], ["O", 0.8455, 0.9313, 0.5455], ["Mg", 0.6765, 0.3247, 0.1674], ["Mg", 0.6938, 0.1699, 0.7372], ["Sc", 0.9086, 0.4913, 0.383], ["Sc", 0.8512, 0.912, 0.1218], ["Mg", 0.4665, 0.5626, 0.9011], ["O", 0.5323, 0.2653, 0.7494], ["O", 0.7537, 0.5133, 0.4832], ["Mg", 0.324, 0.4202, 0.4537], ["Mg", 0.2976, 0.9663, 0.1802], ["O", 0.9805, 0.7385, 0.6876], ["O", 0.0536, 0.1945, 0.2607], ["Sc", 0.2655, 0.8915, 0.6628], ["Mg", 0.7233, 0.44, 0.8799], ["O", 0.578, 0.4504, 0.9763], ["Mg", 0.7063, 0.0837, 0.9893], ["Sc", 0.8404, 0.6519, 0.7681], ["Mg", 0.3151, 0.3739, 0.7277], ["O", 0.3647, 0.9025, 0.0361], ["Sc", 0.2323, 0.8416, 0.3826], ["O", 0.394, 0.8223, 0.272], ["O", 0.2899, 0.1896, 0.677], ["Sc", 0.4415, 0.1153, 0.7672], ["Mg", 0.8719, 0.5504, 0.0856], ["O", 0.2287, 0.7253, 0.6978], ["Mg", 0.0233, 0.1324, 0.0984], ["O", 0.387, 0.1979, 0.9303], ["O", 0.23, 0.4612, 0.5925], ["O", 0.5831, 0.6249, 0.333], ["Mg", 0.879, 0.7561, 0.5378], ["Mg", 0.4642, 0.0882, 0.045], ["Mg", 0.4264, 0.011, 0.3724], ["O", 0.8004, 0.5885, 0.9346], ["Mg", 0.162, 0.5947, 0.335], ["O", 0.7991, 0.8264, 0.8563], ["Mg", 0.1094, 0.7569, 0.8158], ["Mg", 0.6272, 0.1446, 0.4965], ["O", 0.1172, 0.1207, 0.8856], ["O", 0.043, 0.5324, 0.0434], ["Sc", 0.5753, 0.8388, 0.2306], ["O", 0.4969, 0.4074, 0.4857], ["O", 0.3463, 0.9541, 0.8025], ["O", 0.73, 0.7347, 0.6382], ["O", 0.0009, 0.268, 0.7299], ["N", 0.7501, 0.2587, 0.8889], ["O", 0.2051, 0.7011, 0.9595], ["O", 0.0649, 0.451, 0.303], ["O", 0.4994, 0.7109, 0.5569], ["O", 0.9394, 0.4989, 0.743], ["O", 0.0061, 0.2891, 0.0104], ["Mg", 0.2895, 0.1474, 0.5066], ["Mg", 0.3183, 0.7356, 0.1058], ["O", 0.6289, 0.7005, 0.1187], ["Mg", 0.2211, 0.5313, 0.9766], ["Mg", 0.3519, 0.4409, 0.1825], ["Mg", 0.9298, 0.9422, 0.8645], ["O", 0.8896, 0.0519, 0.0089], ["O", 0.2647, 0.2743, 0.3847], ["Mg", 0.4203, 0.6623, 0.3869], ["Mg", 0.9779, 0.7787, 0.3164], ["O", 0.9239, 0.9516, 0.2805], ["O", 0.5593, 0.0345, 0.8985], ["O", 0.8608, 0.0586, 0.7524], ["O", 0.6497, 0.239, 0.3326], ["O", 0.0805, 0.8636, 0.4749], ["Sc", 0.2009, 0.9742, 0.9346], ["O", 0.4379, 0.5171, 0.7319], ["Sc", 0.9152, 0.195, 0.874], ["Sc", 0.6304, 0.4426, 0.3707], ["Mg", 0.0858, 0.3016, 0.3974], ["Mg", 0.6922, 0.7332, 0.9617], ["O", 0.6889, 0.5071, 0.7214], ["O", 0.2317, 0.0211, 0.3357], ["Mg", 0.6219, 0.0911, 0.2363], ["N", 0.6023, 0.956, 0.3794], ["Mg", 0.6644, 0.6729, 0.4823], ["O", 0.0597, 0.119, 0.5299], ["Mg", 0.5301, 0.8983, 0.5466], ["Mg", 0.8136, 0.4205, 0.6231], ["Mg", 0.0181, 0.4279, 0.8902], ["Mg", 0.5797, 0.6535, 0.706], ["N", 0.1955, 0.4043, 0.8563], ["O", 0.9984, 0.641, 0.4388], ["O", 0.9623, 0.368, 0.5108], ["O", 0.2588, 0.6874, 0.4693], ["O", 0.1913, 0.0703, 0.0913], ["Mg", 0.2352, 0.1831, 0.2328], ["N", 0.781, 0.4743, 0.2268], ["Mg", 0.1083, 0.6991, 0.5655], ["O", 0.3798, 0.5706, 0.0622], ["Mg", 0.9141, 0.2063, 0.5877], ["Mg", 0.5552, 0.5431, 0.127], ["Sc", 0.0656, 0.7207, 0.0741]]}, "structure_after_r2scan": {"lattice_angstrom": [[11.296, -0.136, -0.101], [-0.136, 11.107, 0.136], [-0.101, 0.136, 11.342]], "sites_fractional": [["Mg", 0.3291, 0.608, 0.6231], ["Mg", 0.5568, 0.4045, 0.6509], ["O", 0.5133, 0.4037, 0.2255], ["Mg", 0.0557, 0.0403, 0.3685], ["N", 0.681, 0.9604, 0.1468], ["O", 0.2358, 0.334, 0.1248], ["O", 0.6027, 0.1968, 0.088], ["Mg", 0.747, 0.6571, 0.2412], ["Mg", 0.482, 0.8783, 0.9063], ["O", 0.1285, 0.9467, 0.7266], ["Mg", 0.0068, 0.9533, 0.6025], ["O", 0.4557, 0.1485, 0.475], ["Mg", 0.4619, 0.2586, 0.3406], ["O", 0.8977, 0.7223, 0.1483], ["N", 0.1567, 0.7606, 0.2249], ["O", 0.3196, 0.5343, 0.3205], ["Mg", 0.7562, 0.9209, 0.6851], ["Mg", 0.0684, 0.4139, 0.6522], ["O", 0.0506, 0.8616, 0.95], ["Mg", 0.781, 0.9421, 0.3769], ["O", 0.4202, 0.1054, 0.2219], ["O", 0.7419, 0.2498, 0.5964], ["Sc", 0.2127, 0.2547, 0.9631], ["O", 0.7906, 0.7647, 0.3687], ["Mg", 0.5536, 0.2799, 0.9349], ["Mg", 0.1271, 0.1405, 0.7125], ["O", 0.3543, 0.9279, 0.5212], ["O", 0.6089, 0.0191, 0.6554], ["Mg", 0.0661, 0.3691, 0.1543], ["O", 0.5411, 0.7186, 0.8599], ["O", 0.8497, 0.9466, 0.5333], ["Mg", 0.6687, 0.3336, 0.1668], ["Mg", 0.6865, 0.1684, 0.7429], ["Sc", 0.9074, 0.4867, 0.3809], ["Sc", 0.8407, 0.9054, 0.1212], ["Mg", 0.4612, 0.5586, 0.8986], ["O", 0.533, 0.2661, 0.7552], ["O", 0.7543, 0.517, 0.4801], ["Mg", 0.3236, 0.4209, 0.4537], ["Mg", 0.2939, 0.9631, 0.184], ["O", 0.9759, 0.7537, 0.678], ["O", 0.0545, 0.1954, 0.2622], ["Sc", 0.2765, 0.8823, 0.6696], ["Mg", 0.7235, 0.4363, 0.878], ["O", 0.5801, 0.4527, 0.9767], ["Mg", 0.7062, 0.0932, 0.9995], ["Sc", 0.8389, 0.6526, 0.7584], ["Mg", 0.3118, 0.3709, 0.7298], ["O", 0.3718, 0.9063, 0.0435], ["Sc", 0.2318, 0.8417, 0.3865], ["O", 0.3955, 0.8269, 0.2813], ["O", 0.2916, 0.1892, 0.6787], ["Sc", 0.4358, 0.1158, 0.7744], ["Mg", 0.8739, 0.5472, 0.0854], ["O", 0.2221, 0.7147, 0.6987], ["Mg", 0.0181, 0.118, 0.1099], ["O", 0.3806, 0.1916, 0.9318], ["O", 0.2284, 0.4529, 0.5902], ["O", 0.581, 0.6364, 0.3256], ["Mg", 0.8768, 0.7657, 0.5248], ["Mg", 0.4619, 0.0842, 0.0498], ["Mg", 0.4255, 0.0098, 0.3754], ["O", 0.8079, 0.5836, 0.9294], ["Mg", 0.1598, 0.5949, 0.3345], ["O", 0.7952, 0.8203, 0.8482], ["Mg", 0.107, 0.7588, 0.8127], ["Mg", 0.6265, 0.1409, 0.5005], ["O", 0.1192, 0.1159, 0.8816], ["O", 0.0446, 0.5301, 0.0444], ["Sc", 0.5777, 0.8367, 0.2437], ["O", 0.4965, 0.4126, 0.4854], ["O", 0.3527, 0.947, 0.8097], ["O", 0.7296, 0.7398, 0.628], ["O", 0.0031, 0.2684, 0.7317], ["N", 0.7549, 0.255, 0.8901], ["O", 0.2074, 0.7057, 0.9614], ["O", 0.0622, 0.4484, 0.304], ["O", 0.497, 0.7084, 0.5531], ["O", 0.946, 0.5061, 0.7357], ["O", 0.0128, 0.2805, 0.0109], ["Mg", 0.2886, 0.144, 0.5092], ["Mg", 0.3198, 0.7371, 0.1067], ["O", 0.6378, 0.71, 0.112], ["Mg", 0.2209, 0.5325, 0.9813], ["Mg", 0.3515, 0.4448, 0.1861], ["Mg", 0.9227, 0.9377, 0.8681], ["O", 0.8863, 0.0438, 0.0064], ["O", 0.2672, 0.2738, 0.3844], ["Mg", 0.4187, 0.665, 0.3879], ["Mg", 0.9817, 0.7833, 0.3095], ["O", 0.9311, 0.9582, 0.266], ["O", 0.5618, 0.0412, 0.9037], ["O", 0.8766, 0.0543, 0.7445], ["O", 0.6453, 0.2464, 0.3375], ["O", 0.0734, 0.8649, 0.4653], ["Sc", 0.2039, 0.9732, 0.9348], ["O", 0.4387, 0.5144, 0.7293], ["Sc", 0.9196, 0.1909, 0.8747], ["Sc", 0.63, 0.441, 0.3712], ["Mg", 0.0852, 0.2956, 0.4038], ["Mg", 0.6935, 0.7189, 0.9515], ["O", 0.6919, 0.5085, 0.7183], ["O", 0.232, 0.022, 0.3382], ["Mg", 0.6135, 0.0982, 0.2417], ["N", 0.6017, 0.9599, 0.3855], ["Mg", 0.6629, 0.6762, 0.4764], ["O", 0.0665, 0.1232, 0.5308], ["Mg", 0.5324, 0.8963, 0.5484], ["Mg", 0.8141, 0.4189, 0.6205], ["Mg", 0.0217, 0.4295, 0.8872], ["Mg", 0.5775, 0.6526, 0.7024], ["N", 0.2005, 0.4072, 0.8602], ["O", 0.993, 0.6415, 0.433], ["O", 0.9586, 0.3636, 0.5109], ["O", 0.2523, 0.6839, 0.4717], ["O", 0.1884, 0.0682, 0.0925], ["Mg", 0.2349, 0.1827, 0.2348], ["N", 0.779, 0.476, 0.2274], ["Mg", 0.1012, 0.6982, 0.5635], ["O", 0.3826, 0.5743, 0.0627], ["Mg", 0.9098, 0.1936, 0.5967], ["Mg", 0.5544, 0.5515, 0.1253], ["Sc", 0.0677, 0.7213, 0.0724]]}, "run_times": ["r²SCAN and HSE06 on the channel's crystal in our DFT code (8 atoms): 52 s on 16 vCPUs (AMD EPYC).", "melt, quench and vibrations of the glass with PET-MAD, 6 runs (123 atoms): 1,158 to 2,441 s each on 4 vCPUs (AMD EPYC, Intel Xeon).", "r²SCAN relaxation of the glass in our DFT code, 6 runs (123 atoms): 142 to 513 s each on 16 vCPUs (Intel Xeon).", "levels of the glass in our DFT code, once with HSE06 and twice with dielectric-dependent PBE0, 6 runs (123 atoms): 346 to 583 s each on 16 vCPUs (AMD EPYC).", "melt and quench of the insulator on the channel with PET-MAD, 10 runs (294 atoms): 1,305 to 1,691 s each on 16 vCPUs (AMD EPYC).", "r²SCAN relaxation of the stack in our DFT code, 10 runs (294 atoms): 395 to 929 s each on 16 vCPUs (AMD EPYC, Intel Xeon)."]}